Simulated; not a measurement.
{"formula": "ScHf2Co2", "space_group": "P4/mbm", "property": "magnetic ground state among collinear orders", "method": {"name": "r²SCAN", "program": "dft", "known_error": "On metals of V to Ni other than oxides and halides in our tests, it told rightly whether a magnet has a net moment or is an antiferromagnet in 82 of 96, made strong magnets' net moments 14% too large on average, and gave moments to 13 of 22 that have no magnetic order. Its competing phases and elements may have used any of our builds. Put on one zero, their energies agreed within 0.13 meV per atom in nine of ten, but about one magnetic run in fifty ended in another state."}, "notes": ["The moments are spins alone, and a site's is that within a sphere whose radius is about 0.4 of its atom's shortest bond.", "The values with spin–orbit coupling rest on a further run, with no atom moved and the spins started along c. All the others leave it out.", "r²SCAN puts the magnetic metals Cr, Fe and Co too low in energy beside many of their compounds, so one that has been made can seem unstable, most of all where that element is among its competing phases.", "Plain r²SCAN's moments in the antiferromagnetic metals that we tested were about right where the measured ones are large, but 1 to 2 μB too high where those are about 2 μB or less. Plain r²SCAN also gives moments, small or large, to many metals that have no magnetic order."], "caution": "Some of these results are doubtful; see the notes after them.", "values": {"magnetic_order": "antiferromagnetic", "kind_of_order_is_decided_in_this_method": true, "net_moment_μB_per_formula_unit": 0.0, "site_moments_μB": {"Co": [1.08, -1.08]}, "with_spin_orbit": {"sizes_of_spin_moments_μB": {"Co": 1.06}}, "without_it_on_the_same_k_points": {"sizes_of_spin_moments_μB": {"Co": 1.07}}, "list_of_orders": [{"order": "the ground state's order (spins opposed in none of the Co–Co pairs at 2.77 Å, none at 3.20 Å, all at 4.03 Å and none at 5.70 Å)", "energy_meV_per_magnetic_atom": -45}, {"order": "spins opposed in none of the Co–Co pairs at 2.77 Å, none at 3.20 Å, half at 4.03 Å and all at 5.70 Å", "energy_meV_per_magnetic_atom": -21}, {"order": "spins opposed in half of the Co–Co pairs at 2.77 Å, none at 3.20 Å, half at 4.03 Å and half at 5.70 Å", "energy_meV_per_magnetic_atom": -18.1}, {"order": "spins opposed in all of the Co–Co pairs at 2.77 Å, none at 3.20 Å, half at 4.03 Å and all at 5.70 Å", "energy_meV_per_magnetic_atom": -16.4}, {"order": "parallel spins (0.8 μB on Co)", "energy_meV_per_magnetic_atom": 0}]}, "structure": {"cell": {"a": 7.336, "c": 3.205}, "sites": [["Sc", "2a", 0, 0, 0], ["Hf", "4h", 0.158, 0.658, 0.5], ["Co", "4g", 0.3656, 0.8656, 0]], "relaxed_in": "r²SCAN", "starting_structure": "a calculated one from the Alexandria database"}, "ground_state": {"method": "r²SCAN", "program": "dft", "energy_above_hull_meV_per_atom": 161}, "notes_on_the_results": {"notes": ["By their coarse meshes of k-points, the list's energies can be several meV off.", "Spins are parallel out to 3.21 Å, and opposed in all of the Co–Co pairs at 4.04 Å and in none at 4.25 Å. The spins form (100) layers 1.7 to 2.0 Å apart, two up and two down.", "This is the lowest state found from 12 collinear starts. The list's distances and energies, per Co, are from rougher runs with fewer k-points, on the structure relaxed from parallel spins. With the two compared states relaxed and with the full k-points, this state lies 49 meV per Co below parallel spins. The list leaves out further states, from −4.2 up."]}}